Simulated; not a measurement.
{"material": "AlN with Mg on 8.33% of the cation sites and Si on 8.33% of the cation sites, as a (0001) film at 0% biaxial strain", "wanted": "its permittivity, stiffness and piezoelectric constants", "series": ["AlN with 4 Mg on cation sites and 4 X on cation sites, in a cell of 48 formula units, as a film at 0% strain: the element X changes", "AlN with 4 X on cation sites and 4 Si on cation sites, in a cell of 48 formula units, as a film at 0% strain: the element X changes", "AlN with n Mg on cation sites and n Si on cation sites, in a cell of 48 formula units, as a film at 0% strain: the number n changes", "AlN with 4 Mg on cation sites and 4 Si on cation sites, in a cell of 48 formula units, as a film: the strain changes"], "method": "Plane-wave PAW DFT in our DFT code, at 0 K, in a neutral periodic cell of 48 formula units, Al40Mg4Si4N48, with a smooth cutoff centred at 570 eV (510 in HSE06). Structures were searched with the learned potential PET-MAD, and relaxed on the forces of r²SCAN+rVV10. The cations are in one fixed quasi-random arrangement. The film is a bulk cell with no surfaces, whose plane is held at this strain from the same composition's stress-free wurtzite phase (positive is tensile). Its height is free. Values in r²SCAN, PBEsol and LDA are each relaxed again in that functional, on its own lattice. Gaps are between the last filled and the first empty level on four k-points that include Γ, after a search for lower electronic states, and HSE06's are on the r²SCAN+rVV10 structures. Optical permittivities and Born charges are by perturbation theory, on k-points that our DFT code refines. The ions' harmonic response, the stiffness and the Berry phases are by finite differences on the k-point (¼, ¼, ¼).", "definitions": "Permittivities are relative and at fixed strain, stiffnesses are at fixed field, and piezoelectric constants are the proper ones. All are those of one domain, with no part from moving walls, hopping defects or a change of phase. Axis 3 is c, from a cation to the anion that it bonds along c, and the tensors are averaged about it. d33f = e33/C33 and e31f = e31 − e33·C13/C33 are a clamped film's, kt² = e33²/(e33² + ε₀·ε33·C33), and the sound speed is the longitudinal one at open circuit. Stiffnesses are the slopes of the stress in the strained state, and C13 is that of σ3. The effective polar frequency is that at which one vibration with all the Born charges' strength would give the ions' part of the permittivity. The shifts are means along axis 3, for a field or a strain along it, and linearity is tested only there. Coordinations are Hoppe's effective ones.", "known_errors": ["Mean errors of r²SCAN+rVV10 against measurements at room temperature, with marks that were set beforehand: undoped wurtzites' stiffness, 5% on 15 values (mark 10%); undoped wurtzites' piezoelectric constants, 17% on 6 values (mark 20%); undoped wurtzites' static permittivity, 8% on 5 values (mark 15%); AlScN's stiffness, 5% on 14 values (mark 10%) and 8% on 6 changes with doping (mark 50%); AlScN's piezoelectric constants e, 10% on 11 values (mark 20%) and 22% on 2 changes with doping (mark 50%); AlScN's piezoelectric constants d, 13% on 7 values (mark 30%); d33 in wurtzite alloys other than AlScN, 57% on 4 values (mark 30%), which misses; their gain in d33, 37% on 6 changes with doping (mark 50%); AlN alloys' coupling, 36% on 7 values (mark 30%) and 65% on 2 changes with doping (mark 50%), which misses; AlN alloys' sound speed, 6% on 5 values (mark 7%) and 20% on 3 changes with doping (mark 50%); AlN alloys' static permittivity, 19% on 8 values (mark 20%); wurtzites' optical permittivity, 12% on 11 values (mark 10%) and 37% on 5 changes with doping (mark 50%), which misses.", "For AlN and its alloys alone, the sizes were off by these amounts: static permittivity −35 to +15% (9 values); constants e −13 to +24% (14 values); constants d −22 to +28% (9 values); coupling −4 to +94% (7 values); stiffness −16 to +14% (19 values); optical permittivity −6 to −3% (3 values).", "Most alloys' measured values are films' or resonators', and laboratories differ by up to about half, so that error may not all be the method's. Strained films, GaN's piezoelectric constants and hosts other than AlN, GaN and ZnO weren't checked against measurements.", "Against denser k-meshes, in three alloys, the semilocal permittivities, stiffnesses and e33 moved by 0.2% at most, and the shears' e by under 2%.", "In 8 polar cells VASP, along our DFT code's patterns of shifts, differed on average by 12.6% in the ions' part of ε33, 1.2% in e33 and 0.3% in C33.", "In 12 nitride alloys, the standard deviation between two or three quasi-random arrangements was 0 to 8% in e33, 1 to 12% in d33f and 0 to 5% in ε33."], "phases": {"wurtzite": {"static_permittivity_33": {"r²SCAN+rVV10": 9.31, "r²SCAN": 9.34, "PBEsol": 9.99, "LDA": 9.73}, "static_permittivity_11": {"r²SCAN+rVV10": 7.94, "r²SCAN": 7.96, "PBEsol": 8.47, "LDA": 8.26}, "optical_permittivity_33": {"r²SCAN+rVV10": 4.42, "r²SCAN": 4.4, "PBEsol": 4.82, "LDA": 4.72}, "optical_permittivity_11": {"r²SCAN+rVV10": 4.22, "r²SCAN": 4.2, "PBEsol": 4.58, "LDA": 4.48}, "e33_C_per_m2": {"r²SCAN+rVV10": 1.49, "r²SCAN": 1.44, "PBEsol": 1.57, "LDA": 1.64}, "e31_C_per_m2": {"r²SCAN+rVV10": -0.59, "r²SCAN": -0.57, "PBEsol": -0.63, "LDA": -0.65}, "e15_C_per_m2": {"r²SCAN+rVV10": -0.32, "r²SCAN": -0.3, "PBEsol": -0.35, "LDA": -0.37}, "d33f_pm_per_V": {"r²SCAN+rVV10": 4.11, "r²SCAN": 3.97, "PBEsol": 4.7, "LDA": 4.68}, "e31f_C_per_m2": {"r²SCAN+rVV10": -1.03, "r²SCAN": -0.98, "PBEsol": -1.12, "LDA": -1.18}, "thickness_coupling_kt2_percent": {"r²SCAN+rVV10": 6.9, "r²SCAN": 6.5, "PBEsol": 7.7, "LDA": 8.2}, "C33_GPa": {"r²SCAN+rVV10": 363, "r²SCAN": 362, "PBEsol": 334, "LDA": 349}, "C11_GPa": {"r²SCAN+rVV10": 391, "r²SCAN": 390, "PBEsol": 362, "LDA": 380}, "C12_GPa": {"r²SCAN+rVV10": 136, "r²SCAN": 133, "PBEsol": 132, "LDA": 140}, "C13_GPa": {"r²SCAN+rVV10": 106, "r²SCAN": 104, "PBEsol": 105, "LDA": 111}, "C44_GPa": {"r²SCAN+rVV10": 117, "r²SCAN": 118, "PBEsol": 106, "LDA": 111}, "sound_speed_along_c_km_per_s": {"r²SCAN+rVV10": 10.94, "r²SCAN": 10.93, "PBEsol": 10.59, "LDA": 10.73}, "gap_eV": {"r²SCAN+rVV10": 4.18, "r²SCAN": 4.19, "PBEsol": 3.47, "LDA": 3.72, "HSE06": 4.96}, "lattice_constants_A": {"r²SCAN+rVV10": [3.109, 4.983], "r²SCAN": [3.113, 4.99], "PBEsol": [3.119, 4.993], "LDA": [3.094, 4.953]}, "what_explains_them_in_r²SCAN+rVV10": {"c_over_a": 1.603, "mean_u": 0.3817, "least_and_most_buckling_of_a_column_A": [0.49, 0.67], "volume_per_cation_site_A3": 20.86, "density_g_per_cm3": 3.253, "by_element": {"Al": {"coordination": 3.9, "bond_A": 1.885, "bader_charge_e": 2.5, "born_charge_11_33_e": [2.54, 2.69], "shift_against_N_pm_per_MV_per_cm": 0.22, "shift_against_N_pm_per_percent_of_strain": 0.92}, "Mg": {"coordination": 4.0, "bond_A": 2.024, "bader_charge_e": 1.69, "born_charge_11_33_e": [1.81, 1.95], "shift_against_N_pm_per_MV_per_cm": 0.22, "shift_against_N_pm_per_percent_of_strain": 1.17}, "Si": {"coordination": 3.9, "bond_A": 1.78, "bader_charge_e": 3.14, "born_charge_11_33_e": [3.09, 3.22], "shift_against_N_pm_per_MV_per_cm": 0.16, "shift_against_N_pm_per_percent_of_strain": 0.79}, "N": {"coordination": 3.8, "bond_A": 1.88, "bader_charge_e": -2.49, "born_charge_11_33_e": [-2.52, -2.67]}}, "mean_stress_in_the_plane_GPa": 0.0, "effective_polar_frequency_11_33_per_cm": [664, 613], "ions'_part_of_the_permittivity_33": {"linear": 4.89, "between fields of ±1 MV/cm": 4.89}, "with_the_ions_clamped": {"e33_C_per_m2": -0.41, "C33_GPa": 470}, "ions'_part_of_e33_C_per_m2": {"linear": 1.9, "between strains of ±0.5%": 1.9}}}}, "changes": {"from": "AlN with Mg on 8.33% of the cation sites and Si on 8.33% of the cation sites, stress-free", "the wurtzite phase's static permittivity along c": {"r²SCAN+rVV10": 0.0, "r²SCAN": 0.0, "PBEsol": 0.0, "LDA": 0.0, "methods_agree_on_the_sign": "too close to tell"}, "the wurtzite phase's e33, in C/m²": {"r²SCAN+rVV10": 0.0, "r²SCAN": 0.0, "PBEsol": 0.0, "LDA": 0.0, "methods_agree_on_the_sign": "too close to tell"}, "the wurtzite phase's d33 with its plane clamped, in pm/V": {"r²SCAN+rVV10": 0.01, "r²SCAN": 0.0, "PBEsol": 0.0, "LDA": 0.0, "methods_agree_on_the_sign": "too close to tell"}, "the wurtzite phase's thickness coupling kt², in %": {"r²SCAN+rVV10": 0.0, "r²SCAN": 0.0, "PBEsol": 0.0, "LDA": 0.0, "methods_agree_on_the_sign": "too close to tell"}, "the wurtzite phase's C33, in GPa": {"r²SCAN+rVV10": 0, "r²SCAN": 0, "PBEsol": 0, "LDA": 0, "methods_agree_on_the_sign": "too close to tell"}}, "r²SCAN+rVV10_structure_of_the_wurtzite_phase": {"cell_A": [[9.328, 0.0, 0.0], [0.0, 10.771, 0.0], [0.0, 0.0, 9.965]], "fractional_positions": {"Al": "0.9992 0.9987 0.9989; 0.1675 0.2492 0.9977; 0.0012 0.1671 0.2496; 0.1651 0.4143 0.2505; 0.0013 0.9994 0.5009; 0.1689 0.2491 0.5020; 0.9991 0.1672 0.7503; 0.1671 0.4157 0.7468; 0.0005 0.4990 0.9965; 0.1697 0.7493 0.9981; 0.9985 0.6650 0.2522; 0.1674 0.9178 0.2512; 0.0008 0.5017 0.5029; 0.1603 0.7521 0.5023; 0.0000 0.6680 0.7507; 0.1652 0.9172 0.7522; 0.3343 0.9978 0.9964; 0.5009 0.2522 0.9997; 0.3335 0.1668 0.2496; 0.4982 0.4163 0.2482; 0.4963 0.2485 0.5025; 0.3349 0.1633 0.7513; 0.3327 0.5016 0.0007; 0.4984 0.7464 0.9955; 0.5029 0.9199 0.2520; 0.5041 0.7518 0.5002; 0.4998 0.9153 0.7519; 0.8319 0.2531 0.9963; 0.6641 0.1672 0.2521; 0.6654 0.9994 0.5017; 0.8331 0.2475 0.5007; 0.6652 0.1676 0.7499; 0.8335 0.4179 0.7490; 0.6676 0.5006 0.9963; 0.8331 0.7502 0.9963; 0.8305 0.9202 0.2539; 0.6662 0.5008 0.5007; 0.8353 0.7523 0.5021; 0.6692 0.6679 0.7480; 0.8353 0.9169 0.7504", "Mg": "0.3329 0.0000 0.5013; 0.5000 0.4165 0.7493; 0.3333 0.6684 0.7474; 0.6674 0.0011 0.9956", "Si": "0.3332 0.6623 0.2519; 0.3308 0.4974 0.5001; 0.8355 0.4169 0.2524; 0.6693 0.6653 0.2539", "N": "0.9982 0.9996 0.1906; 0.1658 0.2518 0.1887; 0.0005 0.1688 0.4390; 0.1719 0.4223 0.4397; 0.9998 0.0031 0.6906; 0.1658 0.2492 0.6918; 0.9987 0.1679 0.9427; 0.1678 0.4173 0.9406; 0.9908 0.4950 0.1939; 0.1768 0.7417 0.1963; 0.9973 0.6639 0.4388; 0.1558 0.9101 0.4348; 0.0001 0.4996 0.6907; 0.1547 0.7555 0.6871; 0.0012 0.6648 0.9459; 0.1649 0.9152 0.9458; 0.3343 0.9983 0.1907; 0.5005 0.2526 0.1922; 0.3318 0.1786 0.4344; 0.4916 0.4245 0.4404; 0.3318 0.9977 0.7049; 0.4987 0.2398 0.6868; 0.3340 0.1676 0.9440; 0.4991 0.4208 0.9582; 0.3301 0.5074 0.1967; 0.5017 0.7340 0.1987; 0.3330 0.6569 0.4328; 0.5095 0.9096 0.4359; 0.3221 0.4958 0.6691; 0.5126 0.7528 0.6834; 0.3324 0.6642 0.9520; 0.4915 0.9073 0.9415; 0.6679 0.0024 0.2005; 0.8321 0.2631 0.1936; 0.6662 0.1698 0.4411; 0.8340 0.4166 0.4295; 0.6687 0.0003 0.6931; 0.8343 0.2526 0.6887; 0.6672 0.1803 0.9375; 0.8344 0.4197 0.9404; 0.6779 0.5046 0.1990; 0.8226 0.7449 0.1943; 0.6695 0.6646 0.4289; 0.8340 0.9169 0.4429; 0.6788 0.5059 0.6837; 0.8348 0.7499 0.6899; 0.6676 0.6655 0.9414; 0.8448 0.9098 0.9374"}}, "run_times": ["one phase's search with PET-MAD, and its r²SCAN+rVV10 relaxations in our DFT code, 2 runs (96 atoms): 131 to 219 s each on 8 vCPUs (AMD EPYC).", "one phase's r²SCAN+rVV10 relaxations in our DFT code as a clamped film, with starts and steps from PET-MAD (96 atoms): 113 s on 8 vCPUs (AMD EPYC).", "r²SCAN+rVV10 relaxations and responses to fields and strains, for 1 phase, in our DFT code (96 atoms): 1,016 s on 16 vCPUs (Intel Xeon).", "the phases relaxed again in r²SCAN, in our DFT code, with steps from PET-MAD (96 atoms): 84 s on 8 vCPUs (AMD EPYC).", "r²SCAN relaxations and responses to fields and strains, for 1 phase, in our DFT code (96 atoms): 473 s on 16 vCPUs (AMD EPYC).", "the phases relaxed again in PBEsol, in our DFT code, with steps from PET-MAD (96 atoms): 87 s on 8 vCPUs (Intel Xeon).", "PBEsol relaxations and responses to fields and strains, for 1 phase, in our DFT code (96 atoms): 286 s on 16 vCPUs (AMD EPYC).", "the phases relaxed again in LDA, in our DFT code, with steps from PET-MAD (96 atoms): 55 s on 8 vCPUs (Intel Xeon).", "LDA relaxations and responses to fields and strains, for 1 phase, in our DFT code (96 atoms): 214 s on 16 vCPUs (AMD EPYC).", "HSE06 single points in our DFT code, with a search for lower electronic states (96 atoms): 10 s on one H100."]}